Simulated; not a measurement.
{"formula": "Ba3Pd4In4", "space_group": "Immm", "property": "plasma frequency and Fermi velocity", "method": {"name": "r²SCAN", "program": "The DFT code and BoltzTraP2 26.3.1", "known_error": "In our tests on 28 metals, its plasma frequencies missed the measured ones by 13% in the median and were mostly too high, most of all in the magnets Fe and FeSn, at 1.7 and 2.6 times the measured."}, "notes": ["BoltzTraP2 interpolated the bands from 903 irreducible k-points. The sums over the Fermi surface are at 300 K, without spin–orbit coupling. The plasma frequency is Drude's, unscreened. All electrons are taken to have one mean free path λ, which isn't calculated. Correlations that make electrons heavier are left out."], "values": {"plasma_frequency_eV": 3.33, "rms_fermi_velocity_1e5_m_per_s": 5.3, "resistivity_times_mean_free_path_1e-16_ohm_m2": 24.6, "lowest_plasma_frequency_eV": 2.79, "highest_plasma_frequency_eV": 3.92, "resistivity_times_mean_free_path_along_best_axis_1e-16_ohm_m2": 16.9, "resistivity_times_mean_free_path_along_worst_axis_1e-16_ohm_m2": 39.7}, "structure": {"cell": {"a": 4.456, "b": 8.268, "c": 15.334}, "sites": [["Ba", "2a", 0, 0, 0], ["Ba", "4j", 0.5, 0, 0.3849], ["Pd", "4h", 0, 0.2236, 0.5], ["Pd", "4i", 0, 0, 0.2221], ["In", "8l", 0, 0.3067, 0.3224]], "relaxed_in": "r²SCAN", "starting_structure": "a calculated one from the Alexandria database"}, "ground_state": {"method": "r²SCAN", "program": "dft", "energy_above_hull_meV_per_atom": 6, "magnetic_order": "none"}, "notes_on_the_results": {"notes": ["The plasma frequency is 3.92 eV along a, 3.18 along c and 2.79 along b, with a root mean square of 3.33. On their own k-mesh, these sums have 0.39 states per eV and atom at the Fermi level.", "The resistivity times λ is 16.9 × 10⁻¹⁶ Ω m² along a, 26.6 along c and 39.7 along b, with a harmonic mean of 24.6."]}, "run_times": {"this_property": ["r²SCAN single point with band energies, 7 runs (11 atoms, 192 k-points): from 12 s (bands at 60 k-points) to 50 s (bands at 320 k-points) on 16 vCPUs (AMD EPYC), summing to 3.4 min.", "BoltzTraP2, band interpolation and Boltzmann transport, 4 runs (11 atoms, 6 bands): from 4 s (60 irreducible k-points) to 7 s (903 irreducible k-points) on 4 vCPUs (AMD EPYC), summing to 20 s.", "Together these used 56 vCPU-minutes."]}}